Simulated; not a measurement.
{"material": "amorphous SiO₂/largely crystalline HfO₂ with an oxide layer of 75% Lu and 25% V", "family": "dipole layers between amorphous silica and largely crystalline hafnia", "design": {"dopant": "Lu", "codopant": "V", "share": 25}, "added_cations_1e14_per_cm2": {"Lu": 5.44, "V": 1.81}, "method": "Learned potentials made this structure. NEP89 quenched the two films, and PET-MAD relaxed them, and then, with every mass set to 25 u, melted the middle of the stack at 5000 K, held it at 3200 K for 4.5 ps, cooled it to 1400 K in 9 ps and then to 100 K, and relaxed it. r²SCAN at 500 eV (PAW, Γ point, dipole correction) then relaxed it for up to 12 steps, towards 0.12 eV/Å. Atoms tagged 0 stayed where the potentials put them, and those tagged 2 moved as one body. The undoped stacks' and crystalline oxides' values were calculated beforehand in the DFT code, with the same PAW files. A threshold shift is the vacuum step of a blank, which is the same stack with a layer of HfO₂, less this stack's.", "check_against_measurements": "This method missed its check: for six elements, differences between mean shifts were 0.32 V off, where 0.25 was allowed and predicting no change gives 0.44. That supports a large change's direction, and not its size. The other quantities are unchecked. No measured shift was compared for Lu. No measured shift was compared for V.", "limits": "There is no silicon channel, gate metal or fixed charge, and the layer was put at the interface by hand. The potentials have no explicit long-range electrostatics. PET-MAD's energies favour large dipoles more than r²SCAN's do, so it probably exaggerates differences between layers. The slab's free faces can set its gap. The melt's height is fixed by an assumed volume for each oxide, which the added thickness mostly repeats.", "note": "This is one small glass. Its step scatters from glass to glass by 0.6 to 1.2 V, depending on the layer, so only the mean of many is a prediction. A state's shares are as the DFT code divides it among the atoms, and another division would give other shares.", "zero_of_the_shifts": "The blank only adds HfO₂ to HfO₂, which should shift nothing, yet its vacuum step lies 0.26 ± 0.05 V from that of the stack with no layer, for an unknown cause. So the zero of these shifts is unsure by about that much, and those from the blank were mostly more negative than the measured ones. This layer's mean shift is negative from the blank and positive from the stack with no layer, so the calculation doesn't show which way it moves a threshold.", "threshold_shift_of_all_cells_V": {"mean": -0.107, "standard_error": 0.081, "cells": 127, "mean_from_the_stack_with_no_layer": 0.166}, "r2SCAN": {"vacuum_step_hafnia_less_silica_eV": 0.924, "slab_gap_eV": 0.905, "highest_filled_state_shares": {"O": 0.96, "Si": 0.0, "Hf": 0.04, "Lu": 0.0, "V": 0.0}, "lowest_empty_state_shares": {"O": 0.28, "Si": 0.01, "Hf": 0.02, "Lu": 0.0, "V": 0.69}, "threshold_shift_V": -2.347, "largest_force_left_eV_per_angstrom": 0.091, "dopants": {"Lu": {"effective_coordination_number": 5.07, "oxygen_bond_angstrom": 2.207, "share_of_its_oxygens_on_Si": 0.76, "share_of_its_oxygens_on_Hf": 0.32}, "V": {"effective_coordination_number": 3.36, "oxygen_bond_angstrom": 1.696, "share_of_its_oxygens_on_Si": 0.5, "share_of_its_oxygens_on_Hf": 0.25}}, "Si_O_Si_bridges": 36, "oxygens_on_one_Si": 24, "O_O_bonds": 0}, "structure_from_the_learned_potentials": {"cell_angstrom": [10.5, 10.5, 29.0], "elements": "O O Si O O O O O O Si Si O Si Si Si O O O Si O O O Si O O O Si Si O O Si O O O Si O Si O O Si O O O O O Si O Si O Si Si O O Si Si Si O O O O O Si O O O O Si Si O O O O Hf Hf O Hf O O Hf O Hf O O Hf Hf O Hf O Hf O O O O O O Hf O O O O O Hf O Hf O O Hf Hf O O Hf O O O O O O O O O Hf O O O O Hf O O Hf Hf Hf O O Hf O Hf Hf O O O O O Hf O O O O Lu V O O Lu Lu O O Lu Lu O O O V O O Lu O O", "tags": "1000010001111101010001000001111010010001110111011001110010010001001010101112121211112221212222111111221111212121222121221211221211112222222211221111111111111111111111", "positions_angstrom": [[5.39, 4.548, 10.044], [2.27, 1.735, 8.239], [4.449, 5.534, 6.042], [8.019, 7.15, 5.049], [8.524, 3.012, 6.273], [9.244, 4.177, 11.091], [5.318, 6.712, 5.301], [0.569, 9.319, 8.489], [6.514, 10.289, 7.539], [3.147, 0.892, 9.336], [5.073, 4.796, 16.75], [5.89, 8.461, 9.612], [9.824, 4.587, 16.177], [1.319, 2.622, 10.886], [6.81, 8.898, 8.357], [8.624, 9.217, 13.317], [5.598, 1.404, 5.676], [8.325, 9.075, 8.972], [6.651, 0.181, 5.941], [6.735, 7.722, 7.247], [9.37, 0.597, 7.693], [3.98, 7.564, 14.215], [8.494, 4.187, 7.386], [1.124, 5.967, 8.164], [9.398, 8.479, 6.74], [2.342, 7.92, 7.018], [1.857, 1.486, 6.651], [9.25, 3.036, 9.92], [1.675, 3.957, 9.993], [1.495, 7.567, 13.597], [7.116, 1.734, 11.445], [7.057, 4.287, 8.086], [8.404, 6.585, 10.475], [2.818, 5.676, 5.947], [5.484, 4.293, 8.431], [10.361, 8.973, 16.039], [4.62, 2.615, 6.174], [8.17, 0.663, 5.504], [8.886, 5.684, 6.97], [9.482, 5.802, 11.346], [3.91, 4.528, 12.3], [6.772, 7.224, 14.032], [1.88, 10.378, 6.419], [3.107, 9.241, 12.422], [10.393, 1.996, 10.343], [1.586, 5.577, 9.688], [4.791, 5.529, 7.637], [2.707, 8.663, 13.866], [9.326, 6.078, 12.933], [1.972, 9.331, 7.653], [1.638, 6.504, 6.698], [7.805, 2.299, 10.104], [0.995, 3.006, 12.434], [5.443, 7.844, 13.502], [9.27, 1.555, 6.369], [6.573, 7.714, 5.627], [0.522, 6.112, 10.856], [0.367, 1.914, 6.092], [4.869, 4.063, 5.442], [4.636, 0.868, 9.884], [4.868, 2.918, 7.776], [9.285, 6.987, 6.088], [3.149, 9.836, 8.645], [6.544, 5.015, 12.285], [9.59, 3.572, 8.414], [6.321, 9.27, 5.154], [5.32, 4.104, 11.732], [9.541, 9.507, 7.996], [2.346, 1.391, 10.701], [3.066, 2.214, 5.854], [2.924, 6.332, 10.135], [0.346, 6.641, 5.696], [4.695, 4.716, 19.735], [8.556, 4.838, 19.538], [10.366, 0.763, 20.113], [3.155, 0.696, 22.414], [6.408, 0.565, 20.304], [8.405, 9.788, 21.935], [4.86, 9.686, 19.877], [6.653, 7.383, 23.948], [1.474, 10.061, 19.768], [3.884, 4.341, 15.749], [0.077, 0.901, 14.33], [9.079, 1.31, 18.623], [10.154, 5.944, 22.425], [3.151, 4.57, 23.899], [8.408, 3.279, 23.521], [8.395, 6.599, 18.445], [4.906, 8.531, 23.519], [3.021, 8.426, 19.415], [1.406, 7.06, 22.133], [4.903, 1.815, 22.128], [4.905, 7.062, 22.13], [3.152, 9.82, 23.882], [5.227, 8.497, 16.804], [6.033, 1.982, 18.906], [1.835, 10.059, 17.768], [0.2, 8.427, 19.538], [6.372, 5.448, 16.055], [10.27, 5.708, 20.217], [10.153, 7.382, 23.948], [3.155, 5.943, 22.425], [5.146, 0.253, 18.12], [9.576, 8.142, 17.752], [7.947, 2.854, 19.471], [0.891, 4.293, 15.802], [6.654, 5.946, 22.422], [9.941, 2.458, 13.541], [10.158, 2.13, 23.942], [4.545, 2.842, 19.882], [8.405, 8.534, 23.52], [9.389, 6.096, 15.662], [8.41, 4.538, 21.942], [1.409, 1.814, 22.123], [1.4, 9.786, 21.935], [7.358, 1.38, 17.412], [6.657, 9.826, 23.891], [6.107, 8.262, 19.295], [4.91, 9.787, 21.936], [10.159, 4.572, 23.899], [1.43, 6.772, 19.61], [3.155, 2.126, 23.948], [6.595, 5.441, 19.986], [2.506, 9.486, 15.221], [4.9, 4.536, 21.942], [4.904, 3.279, 23.523], [9.084, 3.686, 14.922], [6.655, 4.573, 23.893], [6.781, 9.978, 17.004], [6.453, 7.077, 17.794], [0.991, 0.326, 16.084], [3.098, 5.805, 20.287], [8.403, 7.063, 22.131], [10.157, 0.695, 22.415], [6.655, 2.133, 23.944], [1.405, 8.53, 23.52], [6.655, 0.697, 22.416], [3.157, 7.38, 23.951], [10.154, 9.824, 23.89], [8.406, 1.814, 22.128], [8.588, 9.849, 18.268], [3.192, 0.413, 20.318], [1.407, 3.279, 23.521], [1.405, 4.535, 21.94], [5.792, 2.564, 11.86], [10.338, 1.477, 17.185], [7.147, 0.119, 15.024], [4.832, 9.693, 11.135], [2.392, 3.543, 16.415], [2.488, 3.73, 18.001], [5.563, 3.694, 17.797], [3.067, 8.341, 17.201], [9.984, 7.709, 14.347], [2.351, 1.905, 15.969], [1.326, 6.969, 17.67], [7.59, 5.362, 14.257], [2.966, 6.396, 12.196], [5.734, 9.436, 13.261], [9.386, 4.249, 17.675], [7.748, 8.198, 16.652], [7.406, 10.297, 13.402], [8.17, 1.658, 12.761], [4.592, 5.977, 17.831], [6.393, 6.543, 10.527], [5.033, 7.361, 11.954], [6.782, 0.168, 11.514]]}, "structure_after_r2SCAN": {"cell_angstrom": [10.5, 10.5, 29.0], "elements": "O O Si O O O O O O Si Si O Si Si Si O O O Si O O O Si O O O Si Si O O Si O O O Si O Si O O Si O O O O O Si O Si O Si Si O O Si Si Si O O O O O Si O O O O Si Si O O O O Hf Hf O Hf O O Hf O Hf O O Hf Hf O Hf O Hf O O O O O O Hf O O O O O Hf O Hf O O Hf Hf O O Hf O O O O O O O O O Hf O O O O Hf O O Hf Hf Hf O O Hf O Hf Hf O O O O O Hf O O O O Lu V O O Lu Lu O O Lu Lu O O O V O O Lu O O", "tags": "1000010001111101010001000001111010010001110111011001110010010001001010101112121211112221212222111111221111212121222121221211221211112222222211221111111111111111111111", "positions_angstrom": [[5.391, 4.533, 10.027], [2.27, 1.735, 8.239], [4.449, 5.534, 6.042], [8.019, 7.15, 5.049], [8.524, 3.012, 6.273], [9.336, 4.21, 11.095], [5.318, 6.712, 5.301], [0.569, 9.319, 8.489], [6.514, 10.289, 7.539], [3.176, 0.887, 9.319], [5.337, 4.936, 16.514], [5.894, 8.438, 9.584], [10.119, 4.647, 15.942], [1.405, 2.657, 10.847], [6.81, 8.898, 8.357], [8.722, 9.287, 13.111], [5.598, 1.404, 5.676], [8.323, 9.086, 8.966], [6.651, 0.181, 5.941], [6.735, 7.722, 7.247], [9.37, 0.597, 7.693], [4.061, 7.59, 14.12], [8.494, 4.187, 7.386], [1.124, 5.967, 8.164], [9.398, 8.479, 6.74], [2.342, 7.92, 7.018], [1.857, 1.486, 6.651], [9.294, 3.066, 9.933], [1.749, 3.947, 9.892], [1.558, 7.652, 13.541], [7.138, 1.765, 11.392], [7.057, 4.287, 8.086], [8.488, 6.536, 10.279], [2.818, 5.676, 5.947], [5.484, 4.293, 8.431], [10.723, 9.109, 15.864], [4.62, 2.615, 6.174], [8.17, 0.663, 5.504], [8.886, 5.684, 6.97], [9.57, 5.857, 11.233], [3.97, 4.581, 12.275], [6.925, 7.22, 13.848], [1.88, 10.378, 6.419], [3.158, 9.158, 12.227], [10.437, 2.029, 10.379], [1.676, 5.571, 9.651], [4.791, 5.529, 7.637], [2.801, 8.707, 13.728], [9.405, 6.238, 12.775], [1.972, 9.331, 7.653], [1.638, 6.504, 6.698], [7.832, 2.367, 10.068], [1.156, 3.1, 12.375], [5.562, 7.876, 13.468], [9.27, 1.555, 6.369], [6.573, 7.714, 5.627], [0.624, 6.127, 10.793], [0.367, 1.914, 6.092], [4.869, 4.063, 5.442], [4.683, 0.876, 9.804], [4.868, 2.918, 7.776], [9.285, 6.987, 6.088], [3.149, 9.836, 8.645], [6.64, 4.975, 12.185], [9.59, 3.572, 8.414], [6.321, 9.27, 5.154], [5.358, 4.102, 11.71], [9.541, 9.507, 7.996], [2.397, 1.397, 10.679], [3.066, 2.214, 5.854], [3.028, 6.307, 10.062], [0.346, 6.641, 5.696], [5.108, 4.856, 19.484], [8.953, 4.98, 19.3], [10.79, 0.942, 19.824], [3.599, 0.839, 22.116], [6.811, 0.699, 19.989], [8.848, 9.931, 21.638], [5.23, 9.803, 19.608], [7.097, 7.526, 23.651], [1.884, 10.25, 19.5], [4.17, 4.517, 15.476], [0.242, 0.913, 14.114], [9.419, 1.47, 18.399], [10.598, 6.087, 22.128], [3.594, 4.713, 23.601], [8.852, 3.422, 23.224], [8.812, 6.736, 18.181], [5.35, 8.674, 23.222], [3.495, 8.572, 19.127], [1.85, 7.203, 21.835], [5.347, 1.958, 21.831], [5.349, 7.205, 21.833], [3.596, 9.963, 23.584], [5.63, 8.543, 16.378], [6.343, 2.105, 18.628], [2.206, 10.206, 17.505], [0.66, 8.582, 19.341], [6.688, 5.543, 15.858], [10.696, 5.855, 19.92], [10.597, 7.525, 23.65], [3.598, 6.086, 22.128], [5.421, 0.379, 17.853], [10.006, 8.306, 17.609], [8.249, 3.022, 19.19], [1.174, 4.426, 15.484], [7.098, 6.089, 22.125], [10.058, 2.456, 13.368], [10.602, 2.272, 23.644], [4.885, 2.99, 19.622], [8.848, 8.677, 23.222], [9.598, 6.112, 15.434], [8.853, 4.681, 21.645], [1.852, 1.957, 21.826], [1.844, 9.929, 21.637], [7.702, 1.445, 17.178], [7.101, 9.969, 23.594], [6.641, 8.631, 18.707], [5.354, 9.93, 21.638], [10.603, 4.715, 23.602], [1.858, 6.904, 19.367], [3.598, 2.269, 23.651], [6.998, 5.653, 19.649], [2.795, 9.659, 14.99], [5.344, 4.679, 21.645], [5.348, 3.422, 23.226], [9.316, 3.701, 14.759], [7.099, 4.716, 23.596], [7.132, 10.014, 16.954], [6.9, 7.141, 17.432], [1.297, 0.469, 15.866], [3.528, 5.948, 19.999], [8.847, 7.206, 21.833], [10.6, 0.838, 22.118], [7.098, 2.275, 23.647], [1.849, 8.673, 23.222], [7.098, 0.84, 22.119], [3.601, 7.523, 23.654], [10.598, 9.967, 23.593], [8.85, 1.957, 21.831], [9.019, 9.982, 18.078], [3.631, 0.561, 20.02], [1.851, 3.422, 23.224], [1.849, 4.678, 21.642], [5.79, 2.552, 11.823], [10.663, 1.638, 16.941], [7.345, 0.173, 14.882], [4.907, 9.691, 11.087], [2.674, 3.657, 16.074], [2.726, 3.771, 17.661], [5.83, 3.799, 17.508], [3.476, 8.48, 16.923], [10.013, 7.867, 14.298], [2.644, 2.034, 15.573], [1.713, 7.135, 17.432], [7.821, 5.366, 14.059], [3.04, 6.468, 12.144], [5.819, 9.474, 13.203], [9.766, 4.329, 17.463], [8.206, 8.305, 16.339], [7.495, 10.341, 13.285], [8.207, 1.707, 12.678], [4.934, 6.135, 17.586], [6.471, 6.514, 10.504], [5.141, 7.381, 11.912], [6.839, 0.196, 11.397]]}, "run_times": ["melt and quench of 2 cells with the learned potential PET-MAD, 64 runs (166 atoms): 2,154 to 5,784 s each on 4 vCPUs (AMD EPYC, Intel Xeon).", "r²SCAN relaxation, 128 runs (166 atoms): 105 to 1,331 s each on 16 vCPUs (AMD EPYC, Intel Xeon).", "HSE06 single point, 4 runs (166 atoms): 448 to 877 s each on 16 vCPUs (AMD EPYC, Intel Xeon)."]}